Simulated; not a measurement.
{"formula": "Rb2WI2Br4", "space_group": "I4/mmm", "property": "relaxed structure and formation energy", "method": {"name": "r²SCAN+U+rVV10 (U = 3 eV on W)", "program": "dft", "known_error": "On oxides and halides with a U in our tests, it missed measured formation enthalpies by 0.03 eV per atom and volumes by 2% on average. Its competing phases and elements may have used any of our builds. Put on one zero, their energies agreed within 0.13 meV per atom in nine of ten, but about one magnetic run in fifty ended in another state."}, "notes": ["The values with spin–orbit coupling rest on a further run, with no atom moved and the spins started along c. All the others leave it out.", "The hull is built from a list of measured and predicted phases of these elements, in the same method. Most of those were relaxed by a learned potential and then loosely by DFT, which in a few left the potential's cell as it was.", "The energies of the metals with a U, and of O₂, F₂ and Cl₂, each have a shift that is fitted to measured formation enthalpies.", "The formation energy is relative to bcc Rb, W's fitted energy, solid I₂ and solid Br₂.", "Our list of phases has no other structure of this formula, so none was compared.", "Its gap is called direct or indirect in the zone of the magnetic cell, which is twice as large as the crystal's primitive cell and folds its bands.", "The formation energy isn't corrected for spin–orbit coupling.", "The magnetic orders were compared without spin–orbit coupling, which is strong on W, and can change which is lowest.", "r²SCAN+U+rVV10 can choose the wrong magnetic order, or give one to a crystal that really has none."], "caution": "Some of these results are doubtful; see the notes after them.", "structure": {"cell": {"a": 7.48, "c": 11.292}, "sites": [["Rb", "4d", 0, 0.5, 0.25], ["W", "2a", 0, 0, 0], ["I", "4e", 0, 0, 0.2478], ["Br", "8h", 0.2402, 0.2402, 0]], "relaxed_in": "r²SCAN+U+rVV10 (U = 3 eV on W)", "before_relaxation": {"source": "a calculated one, made by putting other elements into a structure from the Materials Project or the Crystallography Open Database and relaxing it with the learned potential PET-OMat", "space_group": "Fmmm", "cell": {"a": 10.949, "b": 11.249, "c": 11.377}, "sites": [["Rb", "8f", 0.25, 0.25, 0.25], ["W", "4a", 0, 0, 0], ["I", "8i", 0, 0, 0.2457], ["Br", "8g", 0.2323, 0, 0], ["Br", "8h", 0, 0.2266, 0]]}}, "values": {"formation_energy_eV_per_atom": -1.149, "energy_above_hull_meV_per_atom": 7, "band_gap_eV": 1.34, "gap_is_direct": true, "least_direct_gap_eV": 1.34, "density_g_per_cm3": 4.88, "volume_Å3_per_atom": 35.1, "magnetic_order": "antiferromagnetic", "kind_of_order_is_decided_in_this_method": true, "net_moment_μB_per_formula_unit": 0.0, "band_gap_with_spin_orbit_eV": 1.16, "dimensions_of_bonding": 3, "is_polar": false, "nearest_neighbours_Å": {"W–Br": 2.54, "W–I": 2.8, "Rb–I": 3.74}, "neighbours": {"Rb": "4 I at 3.74 Å and 8 Br at 3.87 Å [RbI₄Br₈ cuboctahedron]", "W": "4 Br at 2.54 Å and 2 I at 2.80 Å [WBr₄I₂ octahedron]", "I": "1 W at 2.80 Å and 4 Rb at 3.74 Å", "Br": "1 W at 2.54 Å and 4 Rb at 3.87 Å"}, "lowest_mixture_of_other_formulas": [{"formula": "Rb2WBr6", "space_group": "Fm-3m", "share_of_atoms": 0.667, "formation_energy_eV_per_atom": -1.292, "structure_is_from": "the Materials Project"}, {"formula": "WI3", "space_group": "P3_112", "share_of_atoms": 0.148, "formation_energy_eV_per_atom": -0.254, "structure_is_by_analogy": true}, {"formula": "RbI", "space_group": "Fm-3m", "share_of_atoms": 0.111, "formation_energy_eV_per_atom": -1.71, "structure_is_from": "the Materials Project"}, {"formula": "RbI3", "space_group": "Pnma", "share_of_atoms": 0.074, "formation_energy_eV_per_atom": -0.905, "structure_is_from": "the Materials Project"}], "energy_above_that_mixture_meV_per_atom": 7}, "notes_on_the_results": {"notes": ["DFT reaches this structure both by itself and after a learned potential has taken the relaxation's first steps. No distortion of lower symmetry was looked for, except any that an order of spins or orbitals brings, so the crystal may be unstable against one.", "The crystal's relaxation began in space group Fmmm with 9 atoms in the primitive cell, and ended within 0.03 Å of the higher symmetry of space group I4/mmm.", "Occupations of the d shells' natural orbitals, out of 1 for each spin, with U = 3 eV on W: W, majority 0.99 × 2, 0.47, 0.45, 0.25 and minority 0.40, 0.39, 0.17, 0.13 × 2.", "The electrons with a U may settle in several states, and this is the lowest that a search found in this cell.", "The gap in r²SCAN+U+rVV10 may be too narrow, but a U on Mo or W can also open a gap in a crystal that is really a metal."]}, "run_times": {"relaxation_and_ground_state": ["r²SCAN+U+rVV10 single point, 11 runs (spin-polarised): from 6 s (9 atoms, 3×3×3 k-mesh, light settings) to 18 s (18 atoms, 8 k-points, light settings) on 4 vCPUs, summing to 2.1 min.", "r²SCAN+U+rVV10 single point (18 atoms, 16 k-points, spin-polarised, light settings): 6 s on 16 vCPUs (AMD EPYC).", "r²SCAN+U+rVV10 search for the lowest filling of the orbitals, 3 runs (spin-polarised, light settings): from 33 s (18 atoms, 4 k-points) to 4.8 min (9 atoms, 2×2×2 k-mesh) on 4 vCPUs, summing to 8.3 min.", "r²SCAN+U+rVV10 relaxation, 7 runs (spin-polarised): from 6 s (9 atoms, 3×3×3 k-mesh, 4 steps) to 20 s (18 atoms, 64 k-points, 2 steps) on 16 vCPUs, summing to 84 s.", "r²SCAN+U+rVV10 relaxation (9 atoms, 16 k-points, spin-polarised, 5 steps): 26 s on 4 vCPUs (Intel Xeon).", "r²SCAN+U+rVV10 single point (9 atoms, 3×3×3 k-mesh, light settings): 7 s on 4 vCPUs (AMD EPYC).", "r²SCAN+U+rVV10 single point with band energies, 3 runs (18 atoms, spin-polarised): from 10 s (18 k-points, bands at 10 k-points) to 23 s (64 k-points, bands at 29 k-points) on 16 vCPUs, summing to 44 s.", "r²SCAN+U+rVV10+SOC single point with band energies, 2 runs (18 atoms, 18 k-points): 18 s (bands at 10 k-points) and 41 s (with a search for the band edges over many further k-points) on 16 vCPUs.", "Together these used 96 vCPU-minutes."]}}